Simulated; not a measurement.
{"film": "amorphous InGaZnO₄ of low density (4.75 g/cm³)", "defect": "a proton", "series": "Protons in whole cells of amorphous In–Ga–Zn oxides, from film to film", "method": "Plane-wave PAW DFT in our DFT code, at the one k-point (¼, ¼, ¼) and at the film's own fixed lattice. r²SCAN found the structures, with the middle of a smooth cutoff at 330 eV in the searches and then at 540 eV. HSE06, DD-PBE0 and HISS are single points at those structures, at 510 eV. DD-PBE0 has 1/ε∞ = 0.337 of exact exchange, by the film's calculated ε∞, and HISS is a double range-separated hybrid. An even number of electrons was relaxed without spin, and then tested for a lower magnetic state in r²SCAN, but not in the hybrids. \"HSE06, relaxed\" has each structure converged again in HSE06. The search alone was at the k-point (½, ½, ½). A site is named by the metals about its O in the perfect film. The proton was relaxed from three starts on every O, and from more on the lower ones, with no anneal of the film. The hydride was relaxed in holes throughout the cell, and again about the lowest. A minimum or a hop wasn't kept if its atoms that move over 0.5 Å are 20 or more, and form a chain across the cell, and so join their own images. A glass can relax for good when it's disturbed. So at low or limiting minima the defect was undone and the film relaxed, and any gain of over 0.05 eV was added back there, and at each minimum that is nearer to that film than to the first. That test can miss a gain, so a low site may still owe some of its depth to one. It can also find a gain that a form hadn't taken, which puts that form too high. At −1, H was also searched throughout the cell as a hydroxyl beside two electrons that metals trap, mostly by drawing two metals together as the O between them made way. That search was at (¼, ¼, ¼), and passed over any form whose undoing left the glass itself lower. Each such form has its own correction for images. It had no hops, so how fast it arises is unknown. Hops between those minima were then tried in rounds, the likeliest to carry the flow first, by nudged elastic bands or from guessed saddles, and each saddle was converged and relaxed down both sides. It gets the lesser of their gains, and lies no lower than either. A converged elastic band also joins its own ends, at its top, and a low one that failed to was run longer, with twice the images. A band can step over a narrow saddle or a gain, or pass through a minimum or a hop that spans the cell, and so may join its ends too low. The search paired only minima whose O lie within 3.5 Å in the perfect film, and tried at most two hops between two O. But the film can shift two O together, so a last stage also allowed pairs whose O lie further apart, and any hop that was guessed to be low. It tried those that were likely to lower the way across, in up to six rounds. The long-range barrier is the top of the lowest way that was found from a site to its own periodic image, over the cell's lowest site, without the zero-point energy. The diffusivity D is that of one defect in equilibrium on the whole periodic network, as the mean of three axes. The search aims at the lowest way in any direction, so D is often that of one channel, which repeats from cell to cell. Rates are from harmonic transition-state theory with quantum modes and no thermal expansion, times Skodje and Truhlar's tunnelling factor for a parabolic barrier. A prefactor is one saddle's rate divided by exp(−barrier/kT), so it includes the zero-point energy, which the barrier leaves out. Every method's rate has r²SCAN's prefactor, in which any other mode within 15 cm⁻¹ of zero counts as 15. The modes are the whole cell's, at the search's settings. A site's share of the time includes its vibrations' free energy, and a rate from the lowest site counts only for that site's share. Only the sites and saddles that matter most were converged at 540 eV, and have their own hybrids and modes. The rest keep the search's energies, moved as those moved on average, though a hybrid can reorder them by a few tenths of an eV. A linear fit of ours, of the hybrids' energies to interatomic distances, then picked any further minima of charge +1 that a hybrid might put under the lowest, and up to three of those were converged too. One was passed over if it lay in another relaxed film, or if its own or a neighbour's undoing showed a gain in r²SCAN, or by that fit one of over half its depth in a hybrid. No value is the fit's. It also picked saddles to converge, where their assumed heights made a hybrid's way across seem too low or too high. A step's free energy is never taken as lower than that of either end. Where unconverged minima more than halved D in that way, the weightiest were converged too. A missed hop would make D too low, and a missed deeper site too high. A real film also has rarer and deeper sites than one cell, and other defects that trap, so fewer defects should move more slowly there. A formation energy has the Fermi level at the same method's conduction edge, with the atoms at rest, counts O from ½O₂ and H from ½H₂, and has Kumagai and Oba's correction for a charge's images, as the mean over the cell's converged structures at that charge. The level is the Fermi level at which the lowest forms that were found at the two charges tie, wherever they lie in the cell. It's counted from that edge, so one in the gap is negative. D at the edge is for the Fermi level at the conduction edge, if the proton freely becomes the cell's lowest hydride or, where that was searched, its lowest hydroxyl beside two trapped electrons, which are assumed not to move. It counts H's own three modes in each. A hydride can in fact hop, which may raise it by several decades where the (+1/−1) level is in the gap, while a lower form at −1 would lower it. In, Ga and Zn count as bonded to O within 2.65, 2.35 and 2.5 Å, and to H within 2.45, 2.2 and 2.25. A bond to O is broken or made if it passes that by 0.15 Å on both sides.", "film's_making": "The film is modelled by 8 cubic, periodic and stoichiometric cells of 168 atoms, with no surface and no hydrogen of their own. A learned potential cooled each from a melt, at 10 K/ps from 1,900 to 700 K, in a swollen box that it then released, which left it less dense, with wider voids. r²SCAN relaxed the cells to zero pressure, though a cube keeps a shear stress of about 1 GPa, and aged them: it put a vacancy (neutral, and +2) or a proton at each O, or a hydride beside each metal atom, relaxed, undid that and relaxed again, and kept any form that was over 0.04 eV lower with no O–O or metal–metal bond. A wider search can still find lower ones. A sputtered or ALD film isn't made so, and its structure may differ.", "known_errors": "In six cells of different compositions, r²SCAN's search went on with more starts at every O and about 70% more hops, but within its limits on which minima it pairs. That moved the barrier by at most 0.04 eV (3%), and D at 300 °C by at most 0.4 of a decade. An anneal by a learned potential, of 32 ps at up to 900 K, then led to a deeper site in two, by 0.12 and 0.18 eV (9 and 15% of the barrier, and about a decade in D), or in all six, by up to 0.5, if changes that span the cell count. In 14 cells the lowest site and the two weightiest saddles were converged again in a cell eight times as large, in r²SCAN at the lower cutoff and with no new search. The heights of 27 saddles moved by 0.12 eV (root mean square; 9% of the mean barrier), and by up to 0.3, while 1 didn't converge. None of those cells was of lowered density. Some of a site's depth in a hybrid may be a gain of the film's that r²SCAN lacks. The remaining tests were of single hops in such films. At the full cutoff and with opposite finite differences, 12 hops' r²SCAN prefactors moved by 0.08 of a decade (root mean square; 20%), but the harmonic approximation itself wasn't tested. At the same structures, 31 r²SCAN barriers differed in VASP by 0.05 eV (root mean square; 6%). Against the RPA at the same structures, 36 barriers of defects with H were on average 12% lower in r²SCAN, and 7 to 8% in HSE06 and DD-PBE0, while HISS's scattered by 12%. For 24 of bare vacancies, the root mean square difference was 5% in HSE06 and DD-PBE0, 10% in r²SCAN and 14% in HISS.", "lab_check": "For H⁺ in crystalline In₂O₃, HSE06's diffusivity at 450 °C was 6 times the measured one, within our bar of 30 times, but its activation energy was 44% (0.21 eV) too high, which misses our bar of 25%. In amorphous InGaZnO₄, HSE06's diffusivity (a geometric mean of eight cells) was off from four measured ones by a factor of 12 (from the logarithms' root mean square), within the bar of 30, being about 12 times too low at 100 °C and 19 times too high at 400. Its activation energy was 54% (0.44 eV) over the slope through those four, which misses the bar of 25%, and the other methods' were 46 to 68% over. The search was widened after the first comparison, in which HSE06 had a factor of 14 and 61%. The four are from one study, by way of a later paper's figure, of films rich in H whose ratio we took to be 1:1:1, and don't lie on one line: deuterium's slope up to 200 °C is 0.89 eV, and H's from 300 °C is 1.29. In crystalline ZnO, where we set no bar as measured slopes disagree, HSE06's diffusivity at 300 °C was about 85 times two measured ones, which traps may lower. Models of films' anneals and transistors' drift that were built on like calculations have missed their tests against measurements.", "cell": {"name": "cell 1", "atoms": "In24 Ga24 Zn24 O96", "side_Å": 13.92, "film's_density_g/cm³": 4.75, "defects_per_cm³": "4e+20"}, "search": "432 relaxations and 374 tried hops (14 of them in the last stage) gave 305 minima and 296 saddles that were kept. Of those, 8 sites and 16 tops were converged at 540 eV and kept, which in r²SCAN at 300 °C have 89% of the defect's time and 83% of the resistance. The main ones are given.", "lowest_sites": [{"site": "O 132 (InZn2)", "hydrogen": [{"nearest_O_Å": 1.012, "next_O_Å": 1.57, "between_those_O_Å": 2.58, "nearest_O's_metals": "Zn at 1.95 Å (4 O), Zn at 2.14 Å (4 O), In at 2.25 Å (5 O)", "Bader_charge_e": 0.61}], "film's_change": {"furthest_move": "In by 0.86 Å", "move_over_0.5_Å": "1 In and 1 O", "bonds_broken": "1 In–O", "bonds_made": "1 In–O and 1 Zn–O"}, "over_the_lowest_eV": {"r²SCAN": 0.0, "HSE06": 0.0, "DD-PBE0": 0.0, "HISS": 0.0, "HSE06, relaxed": 0.0}, "share_of_the_defect's_time_in_r²SCAN": {"100 °C": "2%", "400 °C": "1%"}}, {"site": "O 167 (In2Zn)", "hydrogen": [{"nearest_O_Å": 0.982, "next_O_Å": 1.92, "between_those_O_Å": 2.89, "nearest_O's_metals": "In at 2.09 Å (5 O), In at 2.10 Å (5 O)", "Bader_charge_e": 0.63}], "film's_change": {"furthest_move": "Zn by 1.09 Å", "move_over_0.5_Å": "3 Zn, 1 In and 4 O", "bonds_broken": "1 In–O and 4 Zn–O", "bonds_made": "1 In–O and 4 Zn–O"}, "over_the_lowest_eV": {"r²SCAN": 0.01, "HSE06": 0.07, "DD-PBE0": 0.12, "HISS": 0.12, "HSE06, relaxed": 0.07}, "share_of_the_defect's_time_in_r²SCAN": {"100 °C": "51%", "400 °C": "27%"}}, {"site": "O 115 (Ga2Zn)", "hydrogen": [{"nearest_O_Å": 0.967, "next_O_Å": 2.95, "between_those_O_Å": 3.01, "nearest_O's_metals": "Ga at 1.87 Å (4 O), Zn at 2.07 Å (4 O)", "Bader_charge_e": 0.59}], "film's_change": {"furthest_move": "Ga by 1.09 Å", "move_over_0.5_Å": "1 Ga, 1 In, 3 O and 2 Zn", "bonds_broken": "1 In–O, 1 Ga–O and 1 Zn–O", "bonds_made": "1 In–O, 2 Ga–O and 2 Zn–O"}, "over_the_lowest_eV": {"r²SCAN": 0.07, "HSE06": 0.07, "DD-PBE0": 0.14, "HISS": 0.23, "HSE06, relaxed": 0.07}, "share_of_the_defect's_time_in_r²SCAN": {"100 °C": "25%", "400 °C": "28%"}}], "lowest_way_across_in_r²SCAN": {"steps": 28, "sites": "O 119 (InGaZn), O 78 (InGa2), O 115 (Ga2Zn), O 134 (InGaZn), O 132 (InZn2), O 140 (In2Zn), O 114 (In2GaZn), O 106 (InGaZn2), O 100 (InGaZn2), O 138 (In2GaZn), O 145 (InZn2), O 119 (InGaZn)"}, "limiting_steps": [{"step": "the proton moves to another O", "top": "a saddle", "sites": ["InZn2", "Ga2Zn"], "H_moves_Å": 2.08, "film's_change": {"furthest_move": "Zn by 0.84 Å", "move_over_0.5_Å": "1 Zn and 1 In", "bonds_broken": "1 In–O and 1 Zn–O"}, "hydrogen": [{"nearest_O_Å": 1.224, "next_O_Å": 1.26, "between_those_O_Å": 2.48, "nearest_O's_metals": "Ga at 1.88 Å (4 O), Ga at 1.90 Å (4 O)", "Bader_charge_e": 0.61}], "atoms_within_3.5_Å_of_the_moving_H_xyz": "H 0.00 0.00 0.00; O 1.11 -0.49 0.12; O -1.11 0.61 0.01; Zn -1.02 0.01 1.88; Ga 1.60 0.06 -1.62; O 0.17 -0.64 -2.49; Zn -1.05 2.41 -0.83; Ga 1.74 -2.17 0.76; In -0.40 -2.53 -1.67; O 0.22 -3.10 0.30; In -3.07 -0.51 -0.28; O 2.37 1.70 -1.26; O 0.21 0.37 3.22; O -2.67 -0.95 1.75; O -0.03 2.23 -2.49; O -2.37 -1.95 -1.60", "imaginary_wavenumber_cm⁻¹": 1076, "over_the_lowest_site_eV": {"r²SCAN": 1.2, "HSE06": 1.2, "DD-PBE0": 1.25, "HISS": 1.31, "HSE06, relaxed": 1.2}, "prefactor_from_r²SCAN's_lowest_site_THz": {"100 °C": 10000.0, "200 °C": 3700.0, "300 °C": 2100.0, "400 °C": 1500.0}, "share_of_the_network's_resistance_in_r²SCAN": {"100 °C": "35%", "400 °C": "30%"}}, {"step": "the proton moves to another O, with its O–H bond whole at the top", "top": "a saddle", "sites": ["Ga2Zn", "InGaZn"], "H_moves_Å": 2.14, "film's_change": {"furthest_move": "Ga by 1.33 Å", "move_over_0.5_Å": "1 Ga, 2 O and 1 Zn", "bonds_broken": "2 Ga–O and 1 Zn–O", "bonds_made": "1 In–O and 1 Ga–O"}, "hydrogen": [{"nearest_O_Å": 0.967, "next_O_Å": 2.26, "between_those_O_Å": 2.69, "nearest_O's_metals": "Ga at 1.89 Å (4 O), Zn at 2.08 Å (4 O), In at 2.36 Å (5 O)", "Bader_charge_e": 0.57}], "atoms_within_3.5_Å_of_the_moving_H_xyz": "H 0.00 0.00 0.00; O -0.58 0.31 0.71; Zn 1.74 -1.21 -0.67; O 2.07 -0.08 0.91; Zn -1.36 1.86 -0.45; Ga 0.41 1.14 2.09; O 0.24 -2.40 0.08; O -1.13 0.72 -2.03; In -0.94 -1.84 1.61; O 1.48 -1.12 -2.55; O -0.65 3.31 0.56; O -2.84 -1.09 1.62", "imaginary_wavenumber_cm⁻¹": 95, "over_the_lowest_site_eV": {"r²SCAN": 1.01, "HSE06": 1.09, "DD-PBE0": 1.12, "HISS": 1.15, "HSE06, relaxed": 1.09}, "prefactor_from_r²SCAN's_lowest_site_THz": {"100 °C": 21.0, "200 °C": 22.0, "300 °C": 23.0, "400 °C": 24.0}, "share_of_the_network's_resistance_in_r²SCAN": {"100 °C": "28%", "400 °C": "12%"}}, {"step": "the proton moves to another O", "top": "a saddle", "sites": ["In2GaZn", "In2Ga"], "H_moves_Å": 3.36, "film's_change": {"furthest_move": "In by 0.49 Å", "bonds_made": "1 Ga–O"}, "hydrogen": [{"nearest_O_Å": 1.144, "next_O_Å": 1.33, "between_those_O_Å": 2.48, "nearest_O's_metals": "Ga at 1.95 Å (4 O), In at 2.30 Å (5 O), In at 2.34 Å (5 O)", "Bader_charge_e": 0.61}], "atoms_within_3.5_Å_of_the_moving_H_xyz": "H 0.00 0.00 0.00; O 0.53 -1.01 0.02; O -0.61 1.19 -0.07; Ga -0.35 -1.60 -1.62; Zn -0.64 1.24 1.89; In 2.37 0.36 0.45; O -1.91 -0.50 -1.62; Ga -2.50 0.57 -0.04; O 1.25 1.00 2.19; O 2.25 1.42 -1.22; O -2.41 -0.13 1.70; Zn 1.40 0.56 -2.76; O 1.15 -1.45 -2.66; In 1.51 -2.69 1.26; In -1.13 3.10 -1.09", "imaginary_wavenumber_cm⁻¹": 635, "over_the_lowest_site_eV": {"r²SCAN": 1.15, "HSE06": 1.21, "DD-PBE0": 1.26, "HISS": 1.28, "HSE06, relaxed": 1.2}, "prefactor_from_r²SCAN's_lowest_site_THz": {"100 °C": 4000.0, "200 °C": 2000.0, "300 °C": 1300.0, "400 °C": 1000.0}, "share_of_the_network's_resistance_in_r²SCAN": {"100 °C": "13%", "400 °C": "16%"}, "sets_the_barrier_in": ["DD-PBE0"]}, {"step": "the proton moves to another O", "top": "a saddle", "sites": ["InZn2", "InGaZn"], "H_moves_Å": 1.83, "film's_change": {"furthest_move": "Zn by 1.10 Å", "move_over_0.5_Å": "1 Zn, 1 O and 1 In", "bonds_broken": "1 In–O and 1 Zn–O", "bonds_made": "1 In–O and 1 Zn–O"}, "hydrogen": [{"nearest_O_Å": 1.206, "next_O_Å": 1.28, "between_those_O_Å": 2.46, "nearest_O's_metals": "Zn at 1.95 Å (4 O), Zn at 1.96 Å (4 O), In at 2.15 Å (5 O)", "Bader_charge_e": 0.62}], "atoms_within_3.5_Å_of_the_moving_H_xyz": "H 0.00 0.00 0.00; O 0.74 -0.95 -0.08; O -1.02 0.78 -0.10; Zn -0.72 -2.02 0.67; Zn 1.03 -0.87 -2.01; Ga -1.75 0.79 -1.78; O -0.57 -1.43 2.48; O -0.50 0.05 -2.90; In -1.59 2.28 1.25; O 2.61 0.19 -1.63; O -1.65 -2.38 -1.08; O 0.25 1.86 2.48; In 2.72 -1.40 0.62; Ga 2.11 2.00 -1.56; O 2.79 0.07 2.03", "imaginary_wavenumber_cm⁻¹": 1045, "over_the_lowest_site_eV": {"r²SCAN": 1.06, "HSE06": 1.24, "DD-PBE0": 1.4, "HISS": 1.51, "HSE06, relaxed": 1.23}, "prefactor_from_r²SCAN's_lowest_site_THz": {"100 °C": 23000.0, "200 °C": 6700.0, "300 °C": 3300.0, "400 °C": 2200.0}, "share_of_the_network's_resistance_in_r²SCAN": {"100 °C": "1%", "400 °C": "2%"}, "sets_the_barrier_in": ["r²SCAN"]}, {"step": "the proton moves to another O", "top": "a saddle", "sites": ["InGaZn", "InGaZn"], "H_moves_Å": 1.66, "film's_change": {"furthest_move": "Zn by 1.33 Å", "move_over_0.5_Å": "1 Zn and 2 O", "bonds_broken": "1 In–O and 1 Zn–O"}, "hydrogen": [{"nearest_O_Å": 1.22, "next_O_Å": 1.22, "between_those_O_Å": 2.43, "nearest_O's_metals": "Ga at 1.92 Å (4 O), Zn at 2.07 Å (3 O), In at 2.15 Å (6 O)", "Bader_charge_e": 0.62}], "atoms_within_3.5_Å_of_the_moving_H_xyz": "H 0.00 0.00 0.00; O 0.19 -0.96 0.73; O -0.05 1.08 -0.57; Zn 1.95 -0.05 1.30; Ga -0.70 -0.18 2.24; Ga -0.22 0.65 -2.33; O 0.16 -1.17 -2.42; O -2.09 0.77 1.53; In -1.16 2.43 0.54; In 0.36 -2.80 -0.36; O 0.85 0.74 2.62; O 3.37 -0.29 0.22", "imaginary_wavenumber_cm⁻¹": 685, "over_the_lowest_site_eV": {"r²SCAN": 1.05, "HSE06": 1.04, "DD-PBE0": 1.2, "HISS": 1.3, "HSE06, relaxed": 1.03}, "prefactor_from_r²SCAN's_lowest_site_THz": {"100 °C": 18000.0, "200 °C": 9000.0, "300 °C": 5800.0, "400 °C": 4300.0}, "share_of_the_network's_resistance_in_r²SCAN": {"100 °C": "0%", "400 °C": "1%"}, "sets_the_barrier_in": ["HISS"]}, {"step": "the proton moves to another O, with its O–H bond whole at the top", "top": "a saddle", "sites": ["Ga2Zn", "InGaZn"], "H_moves_Å": 2.51, "film's_change": {"furthest_move": "Zn by 1.57 Å", "move_over_0.5_Å": "1 Zn and 1 In", "bonds_broken": "1 In–O and 1 Zn–O", "bonds_made": "1 Zn–O"}, "hydrogen": [{"nearest_O_Å": 0.977, "next_O_Å": 2.2, "between_those_O_Å": 3.17, "nearest_O's_metals": "Ga at 1.92 Å (4 O), In at 2.20 Å (4 O), Zn at 2.44 Å (5 O)", "Bader_charge_e": 0.57}], "atoms_within_3.5_Å_of_the_moving_H_xyz": "H 0.00 0.00 0.00; O 0.04 -0.97 -0.14; O -0.26 2.12 0.49; Ga 0.52 1.31 1.89; Zn -1.79 1.46 -0.51; Ga -1.64 -1.71 0.43; O 2.05 0.40 1.43; O -2.60 -0.22 0.24; In 1.21 -1.23 -1.98; Zn 2.03 -1.61 1.11; O -0.37 0.09 3.00; O -1.63 1.06 -2.42; O 2.54 -2.02 -0.74", "imaginary_wavenumber_cm⁻¹": 68, "over_the_lowest_site_eV": {"r²SCAN": 1.1, "HSE06": 1.15, "DD-PBE0": 1.27, "HISS": 1.37, "HSE06, relaxed": 1.14}, "prefactor_from_r²SCAN's_lowest_site_THz": {"100 °C": 210.0, "200 °C": 190.0, "300 °C": 180.0, "400 °C": 180.0}, "share_of_the_network's_resistance_in_r²SCAN": {"100 °C": "0%", "400 °C": "0%"}, "sets_the_barrier_in": ["HSE06", "HSE06, relaxed"]}], "long-range_barrier_eV": {"r²SCAN": 1.06, "HSE06": 1.15, "DD-PBE0": 1.26, "HISS": 1.3, "HSE06, relaxed": 1.14}, "its_range_across_methods": {"eV": 0.23, "percent_of_their_mean": 20}, "that_barrier_plus_the_lowest_site's_formation_energy_eV": {"r²SCAN": 0.23, "HSE06": 0.46, "DD-PBE0": 1.12, "HISS": 0.82, "HSE06, relaxed": 0.5}, "level_(+1/−1)_between_the_lowest_forms,_with_H⁻_alone_at_−1,_from_the_conduction_edge_eV": {"r²SCAN": 0.57, "HSE06": 0.44, "DD-PBE0": -0.13, "HISS": 0.21, "HSE06, relaxed": 0.39}, "that_level_with_the_lower_of_H⁻_and_a_hydroxyl_beside_two_trapped_electrons_eV": {"r²SCAN": 0.35, "HSE06": 0.16, "DD-PBE0": -0.35, "HISS": 0.03, "HSE06, relaxed": 0.12}, "methods_agree_on_that_one's_sign": false, "diffusivity": {"100 °C": {"log10_of_D_in_cm²/s": {"r²SCAN": -15.4, "HSE06": -15.7, "HISS": -16.5, "HSE06, relaxed": -15.6}, "range_in_decades": 1.1, "log10_of_D_at_the_edge": {"r²SCAN": -15.4, "HSE06": -15.7, "DD-PBE0": -24.9, "HISS": -16.5, "HSE06, relaxed": -15.6}, "proton's_over_deuteron's_in_r²SCAN": 1.9}, "200 °C": {"log10_of_D_in_cm²/s": {"r²SCAN": -12.6, "HSE06": -12.8, "DD-PBE0": -13.2, "HISS": -13.4, "HSE06, relaxed": -12.8}, "range_in_decades": 0.8, "log10_of_D_at_the_edge": {"r²SCAN": -12.6, "HSE06": -12.8, "DD-PBE0": -19.6, "HISS": -13.5, "HSE06, relaxed": -12.8}, "proton's_over_deuteron's_in_r²SCAN": 1.9}, "300 °C": {"log10_of_D_in_cm²/s": {"r²SCAN": -10.8, "HSE06": -10.9, "DD-PBE0": -11.2, "HSE06, relaxed": -10.9}, "range_in_decades": 0.7, "log10_of_D_at_the_edge": {"r²SCAN": -10.8, "HSE06": -10.9, "HSE06, relaxed": -10.9}, "proton's_over_deuteron's_in_r²SCAN": 1.8}, "400 °C": {"log10_of_D_in_cm²/s": {"r²SCAN": -9.5, "HSE06": -9.6, "DD-PBE0": -9.9, "HISS": -10.1, "HSE06, relaxed": -9.6}, "range_in_decades": 0.6, "log10_of_D_at_the_edge": {"r²SCAN": -9.5, "HSE06": -9.6, "DD-PBE0": -13.8, "HISS": -10.1, "HSE06, relaxed": -9.6}, "proton's_over_deuteron's_in_r²SCAN": 1.7}}, "Arrhenius_fit_of_D": {"activation_energy_eV": {"r²SCAN": 0.99, "HSE06": 1.01, "DD-PBE0": 1.05, "HISS": 1.07, "HSE06, relaxed": 1.0}, "log10_of_D0_in_cm²/s": {"r²SCAN": -2.1, "HSE06": -2.0, "DD-PBE0": -2.0, "HISS": -2.1, "HSE06, relaxed": -2.1}}, "notes": ["The defect was undone at 56 minima of charge +1, and the film gained under 0.05 eV at each."], "run_times": ["rough r²SCAN relaxations of a search, in our DFT code, 15 runs (168 atoms): 29 to 183 s each on 8 vCPUs (AMD EPYC, Intel Xeon).", "rough r²SCAN searches for saddles, from guesses or nudged elastic bands, with their descents, in our DFT code, 120 runs (169 atoms): 28 to 161 s each on one H200.", "rough r²SCAN relaxations of a search, in our DFT code, 46 runs (168 atoms): 8 to 19 s each on one H200.", "rough r²SCAN nudged elastic bands with twice the images, and their saddles and descents, in our DFT code, 2 runs (169 atoms): 31 to 73 s each on one H200.", "rough r²SCAN searches for saddles, from guesses or nudged elastic bands, with their descents, in our DFT code, 14 runs (169 atoms): 189 to 1,278 s each on 8 vCPUs (AMD EPYC, Intel Xeon).", "r²SCAN relaxation and single point, in our DFT code, 8 runs (169 atoms): 13 to 19 s each on one H200.", "single points in HSE06, DD-PBE0, HISS, with the search for lower states, in our DFT code, 16 runs (169 atoms): 42 to 76 s each on one H200.", "HSE06 relaxation and single point, in our DFT code, 8 runs (169 atoms): 23 to 31 s each on one H200.", "the whole cell's rough r²SCAN force constants, by finite differences, in our DFT code, 16 runs (169 atoms): 145 to 359 s each on one H200.", "r²SCAN saddle search and single point, in our DFT code, 8 runs (169 atoms): 14 to 34 s each on one H200.", "HSE06 saddle search and single point, in our DFT code, 8 runs (169 atoms): 33 to 39 s each on one H200.", "the molecule H₂ in each method, in our DFT code (2 atoms): 55 s on one H200.", "r²SCAN saddle search and single point, in our DFT code, 8 runs (169 atoms): 276 to 478 s each on 8 vCPUs (AMD EPYC, Intel Xeon).", "single points in HSE06, DD-PBE0, HISS, with the search for lower states, in our DFT code, 8 runs (169 atoms): 45 to 61 s each on one H100.", "HSE06 saddle search and single point, in our DFT code, 8 runs (169 atoms): 34 to 43 s each on one H100.", "the whole cell's rough r²SCAN force constants, by finite differences, in our DFT code, 8 runs (169 atoms): 151 to 211 s each on one H100."]}